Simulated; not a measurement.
{"series": "Crystals in Fm-3m with 2 Au, 1 In and 1 X in the primitive cell: Hall coefficients", "what_changes": "the element X, and at times its site or the structure's type", "about": "These values are gathered from the members' own records, and the series may have further members that aren't given here. A pair of members is compared in the methods that have both. The methods disagree on it if two put it in opposite orders, each by more than any stated margin, and it's otherwise too close to tell if one is within that margin. Signs are counted likewise. A percentage is null where the mean size is within the margin. Agreement between methods doesn't show that they're right.", "quantities": [{"quantity": "the mean weak-field Hall coefficient at 295 K, for equal mean free paths, in 1e-10 m³/C", "methods_and_checks": ["Plane-wave PAW DFT, on perfect crystals at zero pressure, some of which may really be disordered, or stable only at another pressure or temperature. The main method is r²SCAN. Every method takes the main one's 0 K lattice. The transport is semiclassical, and the scattering isn't calculated: all states are assumed to have equal paths. The mean is a third of the Hall tensor's trace, and is negative for electrons. Our Hall coefficients missed their lab check, which was fixed beforehand for equal paths. In 15 nonmagnetic compounds at room temperature, two of them silicides and none an aluminide, the main method's differed from the measured ones by a median 59%, with one sign wrong, and 5 of 14 elements' signs were wrong too. For equal times the compounds' differed by 57%, with no sign wrong. With the phonons' own scattering they differed by 39%, with no sign wrong, in the 14 that gave a value. Most of the measurements are of films or were read off figures, and three doubtful ones were left out. Other studies of three of our worst misses, which we looked for only afterwards, differ from those used by up to tenfold and lie nearer to ours, so these figures may overstate our errors up to twofold."], "members": [{"member": "ScAu2In (Fm-3m)", "note": "The mean Hall coefficient's sign depends on the scattering: r²SCAN's for equal paths is the opposite of that for equal times, and so may be wrong. In r²SCAN its bands' parts of the mean Hall coefficient for equal paths nearly cancel, so unequal scattering could change even its sign.", "r²SCAN": 1.05, "PBEsol": 1.13, "LAK": 0.84, "HSE06": 0.888, "r²SCAN with spin–orbit coupling": -0.299}, {"member": "YAu2In (Fm-3m)", "note": "The mean Hall coefficient's sign depends on the scattering: r²SCAN's for equal paths is the opposite of that for equal times, and so may be wrong.", "r²SCAN": 1.5, "PBEsol": 1.62, "LAK": 1.25, "HSE06": 1.36, "r²SCAN with spin–orbit coupling": -0.517}, {"member": "Au2ZrIn (Fm-3m)", "r²SCAN": -4.5, "PBEsol": -4.43, "LAK": -4.46, "HSE06": -4.29, "r²SCAN with spin–orbit coupling": -4.56}, {"member": "LuAu2In (Fm-3m)", "note": "The mean Hall coefficient's sign depends on the scattering: r²SCAN's for equal paths is the opposite of that for equal times, and so may be wrong. In r²SCAN its bands' parts of the mean Hall coefficient for equal paths nearly cancel, so unequal scattering could change even its sign.", "r²SCAN": 0.949, "PBEsol": 0.975, "LAK": 0.937, "HSE06": 0.724, "r²SCAN with spin–orbit coupling": -0.747}], "agreement": {"margin": 0.05, "all methods": {"on_each_member's_sign": {"agree": 1, "disagree": 3}, "on_each_pair's_order": {"agree": 4, "disagree": 2}}, "PBEsol against r²SCAN": {"on_each_member's_sign": {"agree": 4, "disagree": 0}, "on_each_pair's_order": {"agree": 6, "disagree": 0}, "mean_difference": 0.074, "mean_absolute_difference_as_percent_of_the_mean_size": 3.7, "mean_absolute_difference_in_changes_between_members_as_percent_of_their_mean_size": 1.6}, "LAK against r²SCAN": {"on_each_member's_sign": {"agree": 4, "disagree": 0}, "on_each_pair's_order": {"agree": 5, "disagree": 1}, "mean_difference": -0.108, "mean_absolute_difference_as_percent_of_the_mean_size": 6.4, "mean_absolute_difference_in_changes_between_members_as_percent_of_their_mean_size": 5.9}, "HSE06 against r²SCAN": {"on_each_member's_sign": {"agree": 4, "disagree": 0}, "on_each_pair's_order": {"agree": 6, "disagree": 0}, "mean_difference": -0.0792, "mean_absolute_difference_as_percent_of_the_mean_size": 9.2, "mean_absolute_difference_in_changes_between_members_as_percent_of_their_mean_size": 7.3}, "r²SCAN with spin–orbit coupling against r²SCAN": {"on_each_member's_sign": {"agree": 1, "disagree": 3}, "on_each_pair's_order": {"agree": 5, "disagree": 1}, "mean_difference": -1.28, "mean_absolute_difference_as_percent_of_the_mean_size": 64.0, "mean_absolute_difference_in_changes_between_members_as_percent_of_their_mean_size": 34.4}}}, {"quantity": "the mean weak-field Hall coefficient at 295 K, for equal relaxation times, in 1e-10 m³/C", "methods_and_checks": ["Plane-wave PAW DFT, on perfect crystals at zero pressure, some of which may really be disordered, or stable only at another pressure or temperature. The main method is r²SCAN. Every method takes the main one's 0 K lattice. The transport is semiclassical, and the scattering isn't calculated: all states are assumed to have equal times. The mean is a third of the Hall tensor's trace, and is negative for electrons. Our Hall coefficients missed their lab check, which was fixed beforehand for equal paths. In 15 nonmagnetic compounds at room temperature, two of them silicides and none an aluminide, the main method's differed from the measured ones by a median 59%, with one sign wrong, and 5 of 14 elements' signs were wrong too. For equal times the compounds' differed by 57%, with no sign wrong. With the phonons' own scattering they differed by 39%, with no sign wrong, in the 14 that gave a value. Most of the measurements are of films or were read off figures, and three doubtful ones were left out. Other studies of three of our worst misses, which we looked for only afterwards, differ from those used by up to tenfold and lie nearer to ours, so these figures may overstate our errors up to twofold."], "members": [{"member": "ScAu2In (Fm-3m)", "note": "The mean Hall coefficient's sign depends on the scattering: r²SCAN's for equal paths is the opposite of that for equal times, and so may be wrong. In r²SCAN its bands' parts of the mean Hall coefficient for equal paths nearly cancel, so unequal scattering could change even its sign.", "r²SCAN": -0.136, "PBEsol": -0.09, "LAK": -0.283, "HSE06": -0.1, "r²SCAN with spin–orbit coupling": -0.836}, {"member": "YAu2In (Fm-3m)", "note": "The mean Hall coefficient's sign depends on the scattering: r²SCAN's for equal paths is the opposite of that for equal times, and so may be wrong.", "r²SCAN": -0.055, "PBEsol": 0.023, "LAK": -0.198, "HSE06": -0.015, "r²SCAN with spin–orbit coupling": -1.12}, {"member": "Au2ZrIn (Fm-3m)", "r²SCAN": -4.33, "PBEsol": -4.25, "LAK": -4.29, "HSE06": -4.13, "r²SCAN with spin–orbit coupling": -4.29}, {"member": "LuAu2In (Fm-3m)", "note": "The mean Hall coefficient's sign depends on the scattering: r²SCAN's for equal paths is the opposite of that for equal times, and so may be wrong. In r²SCAN its bands' parts of the mean Hall coefficient for equal paths nearly cancel, so unequal scattering could change even its sign.", "r²SCAN": -0.135, "PBEsol": -0.085, "LAK": -0.211, "HSE06": -0.086, "r²SCAN with spin–orbit coupling": -0.982}], "agreement": {"margin": 0.05, "all methods": {"on_each_member's_sign": {"agree": 3, "disagree": 0, "too_close_to_tell": 1}, "on_each_pair's_order": {"agree": 3, "disagree": 3}}, "PBEsol against r²SCAN": {"on_each_member's_sign": {"agree": 3, "disagree": 0, "too_close_to_tell": 1}, "on_each_pair's_order": {"agree": 5, "disagree": 0, "too_close_to_tell": 1}, "mean_difference": 0.0635, "mean_absolute_difference_as_percent_of_the_mean_size": 5.5, "mean_absolute_difference_in_changes_between_members_as_percent_of_their_mean_size": 1.0}, "LAK against r²SCAN": {"on_each_member's_sign": {"agree": 4, "disagree": 0}, "on_each_pair's_order": {"agree": 4, "disagree": 0, "too_close_to_tell": 2}, "mean_difference": -0.0815, "mean_absolute_difference_as_percent_of_the_mean_size": 8.7, "mean_absolute_difference_in_changes_between_members_as_percent_of_their_mean_size": 4.9}, "HSE06 against r²SCAN": {"on_each_member's_sign": {"agree": 3, "disagree": 0, "too_close_to_tell": 1}, "on_each_pair's_order": {"agree": 5, "disagree": 0, "too_close_to_tell": 1}, "mean_difference": 0.0813, "mean_absolute_difference_as_percent_of_the_mean_size": 7.0, "mean_absolute_difference_in_changes_between_members_as_percent_of_their_mean_size": 3.9}, "r²SCAN with spin–orbit coupling against r²SCAN": {"on_each_member's_sign": {"agree": 4, "disagree": 0}, "on_each_pair's_order": {"agree": 3, "disagree": 2, "too_close_to_tell": 1}, "mean_difference": -0.643, "mean_absolute_difference_as_percent_of_the_mean_size": 57.0, "mean_absolute_difference_in_changes_between_members_as_percent_of_their_mean_size": 27.0}}}, {"quantity": "the mean weak-field Hall coefficient at 295 K, for the phonons' own scattering, in 1e-10 m³/C", "methods_and_checks": ["Plane-wave PAW DFT, on perfect crystals at zero pressure, some of which may really be disordered, or stable only at another pressure or temperature. The main method is r²SCAN. The linearised Boltzmann equation was solved at 295 K, at each functional's own 0 K lattice and without spin–orbit coupling, with harmonic phonons and their couplings from density-functional perturbation theory. It leaves out thermal expansion, anharmonicity, defects and all other scattering. The mean is a third of the Hall tensor's trace, and is negative for electrons. Our Hall coefficients missed their lab check, which was fixed beforehand for equal paths. In 15 nonmagnetic compounds at room temperature, two of them silicides and none an aluminide, the main method's differed from the measured ones by a median 59%, with one sign wrong, and 5 of 14 elements' signs were wrong too. For equal times the compounds' differed by 57%, with no sign wrong. With the phonons' own scattering they differed by 39%, with no sign wrong, in the 14 that gave a value. Most of the measurements are of films or were read off figures, and three doubtful ones were left out. Other studies of three of our worst misses, which we looked for only afterwards, differ from those used by up to tenfold and lie nearer to ours, so these figures may overstate our errors up to twofold."], "members": [{"member": "ScAu2In (Fm-3m)", "note": "In r²SCAN, PBEsol and RPBE the program warned that its phonons hadn't converged with their meshes.", "r²SCAN": 0.493, "PBEsol": 0.532, "RPBE": 0.527}, {"member": "YAu2In (Fm-3m)", "note": "In r²SCAN and RPBE the program puts the Hall tensor's numerical error at over 5%. In r²SCAN and PBEsol the program warned that its phonons hadn't converged with their meshes.", "r²SCAN": 0.201, "PBEsol": 0.384, "RPBE": 0.168}, {"member": "Au2ZrIn (Fm-3m)", "r²SCAN": -4.68, "PBEsol": -4.56, "RPBE": -4.84}, {"member": "LuAu2In (Fm-3m)", "note": "In r²SCAN, PBEsol and RPBE the program puts the Hall tensor's numerical error at over 5%. In r²SCAN and PBEsol the program warned that its phonons hadn't converged with their meshes.", "r²SCAN": 0.133, "PBEsol": 0.187, "RPBE": 0.074}], "agreement": {"margin": 0.05, "all methods": {"on_each_member's_sign": {"agree": 4, "disagree": 0}, "on_each_pair's_order": {"agree": 6, "disagree": 0}}, "PBEsol against r²SCAN": {"on_each_member's_sign": {"agree": 4, "disagree": 0}, "on_each_pair's_order": {"agree": 6, "disagree": 0}, "mean_difference": 0.099, "mean_absolute_difference_as_percent_of_the_mean_size": 7.2, "mean_absolute_difference_in_changes_between_members_as_percent_of_their_mean_size": 3.2}, "RPBE against r²SCAN": {"on_each_member's_sign": {"agree": 4, "disagree": 0}, "on_each_pair's_order": {"agree": 6, "disagree": 0}, "mean_difference": -0.0545, "mean_absolute_difference_as_percent_of_the_mean_size": 5.2, "mean_absolute_difference_in_changes_between_members_as_percent_of_their_mean_size": 3.9}}}, {"quantity": "the transverse magnetoresistance at 295 K, in 10 T and for a path of 10 nm, in %", "methods_and_checks": ["Plane-wave PAW DFT, on perfect crystals at zero pressure, some of which may really be disordered, or stable only at another pressure or temperature. The main method is r²SCAN. Every method takes the main one's 0 K lattice. The transport is semiclassical, and the scattering isn't calculated: all states are assumed to have equal paths. It's a mean over three axes at right angles, and has no lab check."], "members": [{"member": "ScAu2In (Fm-3m)", "r²SCAN": 1.4, "PBEsol": 1.5, "LAK": 1.5, "HSE06": 1.4, "r²SCAN with spin–orbit coupling": 1.1}, {"member": "YAu2In (Fm-3m)", "r²SCAN": 1.6, "PBEsol": 1.6, "LAK": 1.7, "HSE06": 1.5, "r²SCAN with spin–orbit coupling": 1.1}, {"member": "Au2ZrIn (Fm-3m)", "r²SCAN": 0.37, "PBEsol": 0.37, "LAK": 0.35, "HSE06": 0.31, "r²SCAN with spin–orbit coupling": 0.3}, {"member": "LuAu2In (Fm-3m)", "r²SCAN": 2.0, "PBEsol": 2.0, "LAK": 2.0, "HSE06": 1.8, "r²SCAN with spin–orbit coupling": 1.2}], "agreement": {"margin": 0.01, "all methods": {"on_each_member's_sign": {"agree": 4, "disagree": 0}, "on_each_pair's_order": {"agree": 5, "disagree": 0, "too_close_to_tell": 1}}, "PBEsol against r²SCAN": {"on_each_member's_sign": {"agree": 4, "disagree": 0}, "on_each_pair's_order": {"agree": 6, "disagree": 0}, "mean_difference": 0.025, "mean_absolute_difference_as_percent_of_the_mean_size": 1.9, "mean_absolute_difference_in_changes_between_members_as_percent_of_their_mean_size": 5.9}, "LAK against r²SCAN": {"on_each_member's_sign": {"agree": 4, "disagree": 0}, "on_each_pair's_order": {"agree": 6, "disagree": 0}, "mean_difference": 0.045, "mean_absolute_difference_as_percent_of_the_mean_size": 4.1, "mean_absolute_difference_in_changes_between_members_as_percent_of_their_mean_size": 9.0}, "HSE06 against r²SCAN": {"on_each_member's_sign": {"agree": 4, "disagree": 0}, "on_each_pair's_order": {"agree": 6, "disagree": 0}, "mean_difference": -0.09, "mean_absolute_difference_as_percent_of_the_mean_size": 6.7, "mean_absolute_difference_in_changes_between_members_as_percent_of_their_mean_size": 12.6}, "r²SCAN with spin–orbit coupling against r²SCAN": {"on_each_member's_sign": {"agree": 4, "disagree": 0}, "on_each_pair's_order": {"agree": 5, "disagree": 0, "too_close_to_tell": 1}, "mean_difference": -0.417, "mean_absolute_difference_as_percent_of_the_mean_size": 31.1, "mean_absolute_difference_in_changes_between_members_as_percent_of_their_mean_size": 47.0}}}]}